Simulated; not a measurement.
{"formula": "Ca3Zn8In", "space_group": "R3m", "property": "Bader charges", "method": {"name": "r²SCAN, with Bader's analysis of the density", "program": "our DFT code", "known_error": "In our tests on over 100 crystals, our DFT code's and VASP's mean charges of an element differed by 0.01 e in the median, and by about 0.3 e at most, in perchlorates, where our DFT code's match a calculation with all the electrons."}, "notes": ["Sites are numbered by element in the order of the structure's list, and are given only where an element's atoms differ by 0.05 e or more.", "A Bader charge is not an oxidation state: in a salt it's usually smaller, and in an alloy it also counts how the atoms share the space.", "Our own script averages the atoms' charges, and gives any maximum of the density on a bond between two like atoms of a non-metal or metalloid to those atoms.", "Electrons between the atoms, as in an electride, count as an atom's unless the density has a maximum there."], "values": {"mean_charges_e": {"Ca": 1.3, "Zn": -0.46, "In": -0.2}, "charges_of_unlike_sites_e": {"Zn1": -0.28, "Zn2": -0.62, "Zn3": -0.52, "Zn4": -0.41}, "mean_basin_volumes_Å3": {"Ca": 14.1, "Zn": 20.0, "In": 25.9}}, "structure": {"cell": {"a": 5.451, "c": 26.574}, "sites": [["Ca", "3a", 0, 0, 0], ["Ca", "3a", 0, 0, 0.1255], ["Ca", "3a", 0, 0, 0.5042], ["Zn", "3a", 0, 0, 0.3142], ["Zn", "3a", 0, 0, 0.8145], ["Zn", "9b", 0.1651, 0.8349, 0.3972], ["Zn", "9b", 0.166, 0.834, 0.8965], ["In", "3a", 0, 0, 0.6293]], "relaxed_in": "r²SCAN", "starting_structure": "a calculated one from the Alexandria database"}, "ground_state": {"method": "r²SCAN", "program": "our DFT code", "energy_above_hull_meV_per_atom": 91, "magnetic_order": "none"}, "run_times": {"this_property": ["Our DFT code, r²SCAN single point with Bader charges (12 atoms, 500 k-points): 43 s on 4 vCPUs (AMD EPYC)."]}}